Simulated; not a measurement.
{"material": "an amorphous solid of 10.0% Ga, 30.0% Ge, 60.0% Se by atoms", "nominal_atomic_percent": {"Ga": 10.0, "Ge": 30.0, "Se": 60.0}, "how_its_cells_were_made": "A learned potential (a NEP) cooled 6 melts of about 100 atoms (starting temperature 1200 K) at 0.7 K/ps, under 0.3 GPa, and another, PET-MAD, annealed them. VASP, in r²SCAN+rVV10 without spin, then relaxed each glass's atoms and volume at 0 K. The melts were cooled under a load, which was chosen to bring six trial glasses near their measured densities. So fast a quench leaves more disorder than a real glass has, and the composition may really crystallise or unmix.", "cells": 6, "density": {"method": "The volume that VASP's r²SCAN+rVV10 gave after the learned potential's quench.", "known_error": "It was about 4% under the measured density in 32 chalcogenide glasses and films.", "g_per_cm3": 4.57}, "thermal_conductivity": {"method": "Calculated by the harmonic theory of Allen and Feldman, in r²SCAN+rVV10 without spin, by our plane-wave PAW DFT code. That relaxed each cell's atoms again at its volume, to 0.003 eV/Å, and found its force constants by perturbation theory, at 420 eV and Γ. They were interpolated to 4×4×4 wavevectors, with the long-ranged forces of the Born charges. A mode's diffusivity sums its couplings to the others by the heat flux, and we gave that sum's delta function a Gaussian's standard deviation of 0.41 to 0.43 meV, which is four spacings of the lower half of the modes. The modes have Bose–Einstein statistics, and the structure is frozen at every temperature. Anharmonicity, the long free paths of sound waves, any electrons' heat and a film's interfaces are left out.", "known_error": "It usually reads low, and it failed its check on changes. For about 35 chalcogenide glasses and films at room temperature, it gave a median of about 0.75 of the measured value, and 0.6 to 1.15 for eight in ten. Most bulk selenides read about 0.7, as did Ge₂Sb₂Te₅, the best-measured film, while one laboratory's films and two Te-rich glasses mostly read high. It followed the changes among bulk Ge–Ga–Se glasses, but among like tellurides it did worse than assuming none. Other temperatures are unchecked, and many such glasses soften or crystallise below 600 K.", "numerical_tests": "In tests on about ten chalcogenide cells, another k-point moved the value at 300 K by up to 4%, and the recommended 500 eV by about 1% at most. Leaving out the Born charges' forces lowered it by 2 to 6%. VASP's force constants, with our own sum, gave 7% more in one cell. Twice the atoms moved GeSe₂'s by −1 ± 3%.", "at_300_k_w_per_m_k": 0.188, "its_standard_error_over_the_cells": 0.003, "by_cell_at_300_k_w_per_m_k": {"1": 0.187, "2": 0.199, "3": 0.194, "4": 0.181, "5": 0.187, "6": 0.178}, "thermal_diffusivity_at_300_k_mm2_per_s": 0.132, "by_temperature_w_per_m_k": {"100 K": 0.164, "150 K": 0.177, "200 K": 0.183, "250 K": 0.186, "300 K": 0.188, "400 K": 0.189, "500 K": 0.19, "600 K": 0.191}}, "minimum_thermal_conductivity": {"method": "Cahill and Pohl's formula, for comparison, with the speeds of sound from Voigt's averages of VASP's r²SCAN+rVV10 elastic constants. For those a learned potential proposed how the ions follow a strain.", "known_error": "It reads high. For about 35 chalcogenides, the value at 300 K was a median 1.3 times the measured one, and 1.1 to 2.1 for eight in ten. Such cells' Young's moduli average about 14% under the measured ones, so the speeds are probably a little low.", "longitudinal_and_transverse_speeds_km_per_s": [2.58, 1.44], "at_300_k_w_per_m_k": 0.33, "at_high_temperature_w_per_m_k": 0.33}, "thermodynamics": {"method": "Our harmonic sums over the same r²SCAN+rVV10 modes of our DFT code, at constant volume.", "known_error": "They weren't checked against measurements. They leave out anharmonicity, expansion, the glass transition and the configurational entropy.", "heat_capacity_j_per_g_k": {"100 K": 0.224, "150 K": 0.269, "200 K": 0.291, "250 K": 0.303, "300 K": 0.31, "400 K": 0.318, "500 K": 0.321, "600 K": 0.323}, "vibrational_entropy_at_300_k_j_per_k_and_mole_of_atoms": 39.4, "zero_point_energy_mev_per_atom": 27.6}, "vibrations": {"method": "Our sums over the same harmonic r²SCAN+rVV10 modes and Allen–Feldman diffusivities of our DFT code, with the cells pooled. A participation ratio is 1 where all atoms share a mode's energy equally.", "known_error": "They weren't checked against measurements. In four cells of various glasses, VASP's wavenumbers agreed within about 5 cm⁻¹ (root mean square). So small a cell describes the lowest band poorly, and overstates a localised mode's participation ratio.", "columns": ["per cent of the modes", "their mean diffusivity in mm²/s", "per cent of the conductivity at 300 K", "their mean participation ratio at Γ", "per cent of the infrared intensity at Γ, by the Born charges of every cell"], "by_wavenumber_per_cm": {"0 to 20": [1.3, 0.693, 7.1, 0.32, 0.1], "20 to 40": [6.3, 0.366, 18.3, 0.46, 0.8], "40 to 60": [9.4, 0.258, 19.3, 0.48, 1.4], "60 to 80": [11.4, 0.197, 17.7, 0.49, 2.6], "80 to 100": [10.9, 0.156, 13.4, 0.48, 3.9], "100 to 120": [8.0, 0.115, 7.2, 0.44, 3.7], "120 to 140": [5.6, 0.075, 3.3, 0.31, 4.1], "140 to 160": [3.7, 0.041, 1.2, 0.15, 6.0], "160 to 180": [5.3, 0.043, 1.7, 0.19, 9.9], "180 to 200": [7.0, 0.044, 2.3, 0.23, 8.7], "200 to 220": [5.9, 0.04, 1.7, 0.19, 10.1], "220 to 240": [5.4, 0.045, 1.8, 0.19, 13.1], "240 to 260": [5.5, 0.048, 1.9, 0.19, 12.9], "260 to 280": [5.3, 0.045, 1.7, 0.17, 10.1], "280 to 300": [4.9, 0.031, 1.0, 0.12, 6.9], "300 to 320": [3.7, 0.022, 0.5, 0.09, 5.5], "320 to 340": [0.4, 0.003, 0.0, 0.03, 0.3]}}, "dielectric_response": {"method": "Perturbation theory in r²SCAN+rVV10 by our DFT code, on one shifted k-point, with the ions' part from the harmonic modes at Γ. One soft mode can dominate that part in a cell, so these are medians over every cell.", "known_error": "These weren't checked against measurements, and defect levels in a quenched cell's gap can inflate them. In 99 chalcogenide cells the electronic constant was a median 6% above that of a method in VASP, and the static one 9%. In cell 3, the program warned that the k-points may be too few for this response.", "electronic_dielectric_constant": 7.74, "static_dielectric_constant": 13.2, "mean_born_charges_e": {"Ga": 2.47, "Ge": 2.35, "Se": -1.59}}, "run_times": ["melt and quench on a learned NEP in LAMMPS, and an anneal on PET-MAD-S 1.6, 6 runs (100 atoms): 939 to 1,105 s each on 4 vCPUs (AMD EPYC, Intel Xeon).", "r²SCAN+rVV10 relaxation, perturbation theory with a field and Allen–Feldman sums in our DFT code, 6 runs (100 atoms): 3,203 to 4,114 s each on 16 vCPUs (AMD EPYC)."]}